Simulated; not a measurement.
{"material": "amorphous SiO₂/largely crystalline HfO₂ with an oxide layer of 75% Pa and 25% Eu", "family": "dipole layers between amorphous silica and largely crystalline hafnia", "design": {"dopant": "Pa", "codopant": "Eu", "share": 25}, "added_cations_1e14_per_cm2": {"Eu": 1.81, "Pa": 5.44}, "method": "Learned potentials made this structure. NEP89 quenched the two films, and PET-MAD relaxed them, and then, with every mass set to 25 u, melted the middle of the stack at 5000 K, held it at 3200 K for 4.5 ps, cooled it to 1400 K in 9 ps and then to 100 K, and relaxed it. r²SCAN in VASP at 420 eV (PAW, Γ point, dipole correction) then relaxed it for up to 12 steps, towards 0.12 eV/Å. Atoms tagged 0 stayed where the potentials put them, and those tagged 2 moved as one body. A threshold shift is the vacuum step of a blank, which is the same stack with a layer of HfO₂, less this stack's. The learned potential is poor for open 4f shells, so it melted Y in place of Eu, and only the DFT relaxation tells the two apart. There Eu is trivalent, with its 4f electrons held in the core, so their levels are left out of the gap. Our DFT code has no PAW file of Eu, Gd or Yb with 4f in the core, so VASP calculated these cells. The undoped ones are our DFT code's.", "check_against_measurements": "This method missed its check: for six elements, differences between mean shifts were 0.32 V off, where 0.25 was allowed and predicting no change gives 0.44. That supports a large change's direction, and not its size. The other quantities are unchecked. No measured shift was compared for Eu. No measured shift was compared for Pa.", "limits": "There is no silicon channel, gate metal or fixed charge, and the layer was put at the interface by hand. The potentials have no explicit long-range electrostatics. PET-MAD's energies favour large dipoles more than r²SCAN's do, so it probably exaggerates differences between layers. The slab's free faces can set its gap. The melt's height is fixed by an assumed volume for each oxide, which the added thickness mostly repeats.", "note": "This is one small glass. Its step scatters from glass to glass by 0.6 to 1.2 V, depending on the layer, so only the mean of many is a prediction. A state's shares are of its weight inside VASP's PAW spheres, and another division would give other shares.", "zero_of_the_shifts": "The blank only adds HfO₂ to HfO₂, which should shift nothing, yet its vacuum step lies 0.26 ± 0.05 V from that of the stack with no layer, for an unknown cause. So the zero of these shifts is unsure by about that much, and those from the blank were mostly more negative than the measured ones.", "threshold_shift_of_all_cells_V": {"mean": -0.34, "standard_error": 0.055, "cells": 128, "mean_from_the_stack_with_no_layer": -0.075}, "r2SCAN": {"vacuum_step_hafnia_less_silica_eV": 0.668, "slab_gap_eV": 1.342, "highest_filled_state_shares": {"O": 0.94, "Si": 0.0, "Hf": 0.05, "Pa": 0.0, "Eu": 0.0}, "lowest_empty_state_shares": {"O": 0.02, "Si": 0.0, "Hf": 0.0, "Pa": 0.97, "Eu": 0.0}, "threshold_shift_V": -2.493, "largest_force_left_eV_per_angstrom": 0.177, "dopants": {"Eu": {"effective_coordination_number": 4.6, "oxygen_bond_angstrom": 2.241, "share_of_its_oxygens_on_Si": 0.3, "share_of_its_oxygens_on_Hf": 0.5}, "Pa": {"effective_coordination_number": 4.96, "oxygen_bond_angstrom": 2.155, "share_of_its_oxygens_on_Si": 0.33, "share_of_its_oxygens_on_Hf": 0.59}}, "Si_O_Si_bridges": 39, "oxygens_on_one_Si": 18, "O_O_bonds": 0}, "structure_from_the_learned_potentials": {"cell_angstrom": [10.5, 10.5, 30.0], "elements": "O Si O O O O O O Si Si O O O Si O O O Si O O Si O O O Si Si O Si Si Si Si O O O O O O Si Si O Si O Si O O O O O Si Si O O O Si O O O Si O O Si O Si O O Si Si O O O O O Hf O O O Hf O O O O O O O O O Hf O Hf O O O O O O O Hf O O O O O Hf O Hf O O O Hf O Hf Hf Hf O O O Hf O Hf Hf O O O Hf Hf O Hf O Hf O O Hf O O O Hf O Hf Hf Hf O Hf O O Pa O O O O O Pa Eu O O O Eu Pa O O O O Pa O O Pa O O O O Pa", "tags": "11000011000111110101000110110001100010001001010111000100100101010110100021211122221122221212212211122111121222221212111121122122212211111212211111111111111111111111111111", "positions_angstrom": [[3.403, 6.119, 18.451], [0.811, 1.1, 9.484], [7.84, 9.416, 5.869], [8.157, 5.403, 7.658], [1.144, 0.239, 6.115], [3.814, 4.537, 5.856], [6.465, 9.009, 10.687], [6.649, 0.93, 9.927], [5.002, 1.686, 6.391], [2.759, 5.348, 6.819], [5.724, 2.92, 5.645], [2.79, 8.277, 10.968], [4.269, 10.258, 10.049], [10.447, 8.774, 15.373], [3.64, 9.993, 15.296], [9.724, 3.721, 12.304], [7.448, 3.324, 9.166], [10.311, 4.949, 11.397], [1.737, 1.59, 8.238], [9.3, 9.906, 15.517], [8.158, 5.497, 6.03], [0.932, 2.723, 5.917], [3.029, 6.828, 6.237], [9.554, 4.86, 9.943], [8.769, 7.342, 11.307], [9.995, 9.21, 8.921], [9.55, 8.4, 10.294], [10.379, 4.593, 15.906], [6.322, 9.556, 6.435], [4.019, 7.942, 6.853], [8.679, 4.283, 8.708], [4.997, 5.85, 10.272], [7.582, 6.261, 10.959], [1.177, 5.092, 6.717], [6.14, 9.698, 8.053], [0.122, 8.522, 5.872], [6.988, 2.735, 12.764], [4.744, 5.787, 8.715], [5.435, 4.437, 6.1], [9.903, 0.354, 8.971], [10.405, 2.247, 12.046], [5.652, 0.36, 5.774], [0.051, 3.935, 6.495], [6.93, 0.071, 12.891], [9.838, 3.474, 7.89], [5.293, 3.171, 10.342], [8.956, 8.503, 7.908], [0.376, 2.284, 10.486], [7.857, 1.371, 13.066], [6.163, 2.33, 9.302], [4.578, 7.365, 8.289], [5.369, 8.294, 6.021], [9.338, 4.465, 5.541], [6.693, 9.089, 12.295], [8.583, 6.984, 5.63], [2.973, 9.179, 6.762], [6.468, 5.062, 16.792], [1.333, 9.26, 6.719], [5.412, 1.902, 7.936], [1.678, 0.098, 10.404], [9.041, 8.372, 6.287], [5.383, 7.199, 15.533], [1.845, 1.586, 6.618], [8.096, 8.238, 12.534], [5.596, 4.886, 7.662], [2.989, 9.856, 11.035], [5.828, 10.055, 9.623], [3.397, 1.702, 6.208], [8.806, 9.548, 21.023], [3.217, 5.222, 8.401], [0.969, 8.95, 8.276], [6.674, 5.241, 5.401], [6.428, 7.813, 24.173], [8.728, 7.592, 19.088], [10.384, 6.075, 24.546], [9.587, 2.664, 20.831], [9.604, 1.273, 16.332], [1.785, 3.932, 19.721], [2.326, 9.571, 24.593], [5.131, 9.562, 24.542], [2.645, 4.315, 22.769], [10.425, 4.326, 22.583], [9.249, 6.058, 21.019], [10.031, 0.888, 18.287], [2.327, 6.065, 24.587], [7.9, 0.816, 22.782], [6.426, 0.814, 24.169], [7.572, 9.567, 24.599], [3.923, 4.308, 19.811], [10.431, 0.818, 22.586], [5.594, 2.22, 15.569], [10.377, 2.578, 24.537], [2.65, 0.816, 22.778], [7.964, 2.455, 17.046], [5.181, 7.808, 22.584], [7.903, 7.82, 22.788], [1.456, 10.186, 18.067], [8.541, 4.573, 18.864], [9.663, 7.441, 14.858], [5.174, 4.312, 22.576], [2.32, 2.57, 24.588], [0.556, 9.732, 19.851], [7.18, 2.98, 18.828], [7.499, 1.345, 19.935], [4.022, 2.053, 16.95], [10.433, 7.832, 22.593], [8.827, 4.887, 15.385], [7.897, 4.322, 22.776], [3.765, 6.065, 23.06], [7.568, 2.567, 24.588], [9.015, 6.07, 23.072], [1.177, 4.319, 24.166], [1.632, 6.905, 17.723], [5.18, 0.809, 22.581], [3.792, 3.847, 17.665], [5.13, 6.058, 24.538], [4.027, 7.727, 19.879], [10.496, 3.02, 16.14], [10.031, 7.987, 20.447], [4.465, 5.706, 16.726], [5.126, 2.566, 24.535], [0.617, 8.522, 16.886], [6.761, 5.352, 13.656], [1.183, 7.82, 24.176], [1.177, 0.819, 24.171], [7.708, 7.366, 16.842], [3.766, 9.566, 23.065], [7.573, 6.064, 24.597], [9.01, 2.571, 23.063], [3.741, 6.02, 20.919], [10.382, 9.578, 24.557], [3.761, 2.566, 23.058], [2.961, 2.25, 15.035], [4.216, 4.35, 12.378], [5.508, 1.891, 18.318], [2.095, 0.542, 14.324], [5.736, 7.403, 19.007], [6.423, 4.315, 24.164], [9.494, 0.738, 20.253], [9.019, 9.571, 23.077], [2.651, 7.818, 22.781], [7.362, 6.316, 18.565], [4.033, 2.594, 20.837], [0.916, 6.675, 19.648], [7.574, 7.031, 14.942], [8.37, 1.734, 14.575], [0.322, 5.442, 17.21], [1.118, 1.967, 13.086], [5.569, 8.334, 13.146], [5.938, 4.529, 19.386], [3.633, 8.17, 14.37], [2.973, 6.24, 11.145], [2.672, 8.574, 18.515], [9.193, 1.178, 12.17], [1.194, 9.116, 14.344], [5.117, 0.821, 20.296], [6.28, 4.562, 11.688], [4.214, 4.613, 15.104], [0.967, 4.906, 14.715], [1.414, 4.795, 11.481], [3.104, 10.284, 12.619], [7.053, 3.504, 15.288], [2.842, 6.878, 16.036], [4.063, 9.502, 20.816], [10.472, 4.589, 20.126], [9.944, 6.425, 11.964], [1.08, 0.568, 16.145], [3.005, 6.506, 13.288], [2.995, 0.896, 18.209], [2.652, 4.126, 13.82]]}, "structure_after_r2SCAN": {"cell_angstrom": [10.5, 10.5, 30.0], "elements": "O Si O O O O O O Si Si O O O Si O O O Si O O Si O O O Si Si O Si Si Si Si O O O O O O Si Si O Si O Si O O O O O Si Si O O O Si O O O Si O O Si O Si O O Si Si O O O O O Hf O O O Hf O O O O O O O O O Hf O Hf O O O O O O O Hf O O O O O Hf O Hf O O O Hf O Hf Hf Hf O O O Hf O Hf Hf O O O Hf Hf O Hf O Hf O O Hf O O O Hf O Hf Hf Hf O Hf O O Pa O O O O O Pa Eu O O O Eu Pa O O O O Pa O O Pa O O O O Pa", "tags": "11000011000111110101000110110001100010001001010111000100100101010110100021211122221122221212212211122111121222221212111121122122212211111212211111111111111111111111111111", "positions_angstrom": [[3.051, 6.157, 18.376], [0.786, 1.134, 9.481], [7.84, 9.416, 5.869], [8.157, 5.403, 7.658], [1.144, 0.239, 6.115], [3.814, 4.537, 5.856], [6.411, 8.999, 10.659], [6.628, 0.939, 9.927], [5.002, 1.686, 6.391], [2.759, 5.348, 6.819], [5.724, 2.92, 5.645], [2.728, 8.33, 10.89], [4.241, 10.297, 10.032], [10.297, 8.893, 15.268], [3.497, 10.036, 15.243], [9.608, 3.744, 12.255], [7.448, 3.324, 9.166], [10.26, 4.967, 11.394], [1.737, 1.59, 8.238], [9.171, 10.048, 15.387], [8.158, 5.497, 6.03], [0.932, 2.723, 5.917], [3.029, 6.828, 6.237], [9.547, 4.91, 9.916], [8.76, 7.372, 11.303], [9.995, 9.21, 8.921], [9.55, 8.419, 10.293], [10.22, 4.69, 15.674], [6.322, 9.556, 6.435], [4.019, 7.942, 6.853], [8.679, 4.283, 8.708], [5.016, 5.88, 10.258], [7.574, 6.289, 10.965], [1.177, 5.092, 6.717], [6.14, 9.698, 8.053], [0.122, 8.522, 5.872], [6.867, 2.756, 12.668], [4.744, 5.787, 8.715], [5.435, 4.437, 6.1], [9.903, 0.354, 8.971], [10.312, 2.272, 12.008], [5.652, 0.36, 5.774], [0.051, 3.935, 6.495], [6.825, 0.102, 12.824], [9.838, 3.474, 7.89], [5.247, 3.207, 10.288], [8.956, 8.503, 7.908], [0.29, 2.324, 10.448], [7.742, 1.409, 13.015], [6.147, 2.342, 9.301], [4.578, 7.365, 8.289], [5.369, 8.294, 6.021], [9.338, 4.465, 5.541], [6.654, 9.102, 12.262], [8.583, 6.984, 5.63], [2.973, 9.179, 6.762], [6.298, 5.044, 16.721], [1.333, 9.26, 6.719], [5.412, 1.902, 7.936], [1.659, 0.174, 10.422], [9.041, 8.372, 6.287], [5.288, 7.288, 15.488], [1.845, 1.586, 6.618], [8.079, 8.295, 12.503], [5.596, 4.886, 7.662], [2.958, 9.9, 11.023], [5.796, 10.071, 9.612], [3.397, 1.702, 6.208], [8.568, 9.689, 20.872], [3.217, 5.222, 8.401], [0.969, 8.95, 8.276], [6.674, 5.241, 5.401], [6.122, 7.936, 24.0], [8.222, 7.785, 19.108], [10.079, 6.198, 24.374], [9.27, 2.799, 20.65], [9.475, 1.38, 16.251], [1.597, 4.098, 19.619], [2.021, 9.694, 24.421], [4.826, 9.685, 24.37], [2.339, 4.438, 22.597], [10.12, 4.449, 22.41], [8.991, 6.166, 20.861], [9.925, 1.025, 18.185], [2.021, 6.188, 24.415], [7.595, 0.939, 22.609], [6.121, 0.937, 23.997], [7.267, 9.69, 24.427], [3.712, 4.413, 19.76], [10.126, 0.94, 22.414], [5.414, 2.251, 15.472], [10.071, 2.701, 24.364], [2.345, 0.939, 22.606], [7.838, 2.551, 16.952], [4.876, 7.93, 22.412], [7.598, 7.943, 22.616], [1.294, 10.289, 17.984], [8.406, 4.661, 18.707], [9.495, 7.566, 14.761], [4.868, 4.435, 22.404], [2.015, 2.693, 24.416], [0.322, 9.798, 19.719], [7.059, 3.061, 18.761], [7.33, 1.376, 19.763], [3.887, 2.19, 16.887], [10.128, 7.955, 22.421], [8.656, 4.997, 15.21], [7.592, 4.445, 22.604], [3.459, 6.188, 22.887], [7.262, 2.69, 24.415], [8.71, 6.193, 22.9], [0.871, 4.442, 23.994], [1.391, 6.999, 17.592], [4.874, 0.932, 22.409], [3.68, 3.972, 17.636], [4.824, 6.181, 24.366], [3.8, 7.8, 19.679], [10.327, 3.11, 15.902], [9.71, 8.097, 20.309], [4.347, 5.882, 16.818], [4.82, 2.688, 24.363], [0.426, 8.65, 16.793], [6.605, 5.351, 13.605], [0.877, 7.943, 24.004], [0.872, 0.942, 23.998], [7.678, 7.224, 16.755], [3.461, 9.689, 22.892], [7.267, 6.186, 24.425], [8.705, 2.694, 22.89], [3.507, 6.163, 20.775], [10.077, 9.701, 24.385], [3.456, 2.689, 22.886], [2.824, 2.35, 14.974], [4.189, 4.482, 12.337], [5.401, 2.049, 18.165], [1.989, 0.606, 14.295], [5.323, 7.235, 18.474], [6.117, 4.438, 23.992], [9.317, 0.842, 20.15], [8.714, 9.694, 22.904], [2.346, 7.941, 22.609], [7.158, 6.308, 18.503], [3.74, 2.684, 20.692], [0.552, 6.8, 19.431], [7.428, 7.077, 14.856], [8.191, 1.799, 14.526], [0.19, 5.539, 16.957], [1.024, 1.984, 13.034], [5.574, 8.321, 13.147], [5.793, 4.597, 19.343], [3.566, 8.22, 14.337], [2.899, 6.258, 11.074], [2.448, 8.656, 18.405], [9.092, 1.209, 12.137], [1.076, 9.21, 14.27], [4.896, 0.902, 20.125], [6.216, 4.593, 11.67], [4.053, 4.745, 15.134], [0.814, 4.991, 14.478], [1.355, 4.752, 11.48], [3.079, 10.278, 12.615], [6.884, 3.543, 15.244], [2.76, 7.028, 15.99], [3.841, 9.541, 20.617], [10.26, 4.688, 20.07], [9.95, 6.46, 11.946], [0.953, 0.678, 16.065], [2.915, 6.55, 13.261], [2.886, 0.965, 18.104], [2.616, 4.218, 13.813]]}, "run_times": ["melt and quench of 2 cells with the learned potential PET-MAD, 64 runs (170 atoms): 2,748 to 5,863 s each on 4 vCPUs (AMD EPYC, Intel Xeon).", "r²SCAN relaxation in VASP, 128 runs (170 atoms): 1,240 to 6,112 s each on 16 vCPUs (AMD EPYC, Intel Xeon).", "HSE06 single point in VASP, 4 runs (170 atoms): 1,778 to 3,280 s each on 16 vCPUs (AMD EPYC)."]}